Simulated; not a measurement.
{"formula": "RbZn2(BO3)Cl2", "space_group": "R32", "property": "point defect", "of": {"defect": "Cl vacancy"}, "method": {"name": "r²SCAN supercell at one k-point, searched from several starting structures in PBEsol, corrected for its size, and set against HSE06's band edges", "program": "VASP 6.6.1, with our DFT code for the band edges and the permittivity, and pydefect 0.10.1 for the correction", "known_error": "Seven anion vacancies' levels were 0.6 eV from measured ones on average; formation energies were 0.5 eV off for Schottky and Frenkel pairs, nearly all in halides, and a like calculation of neutral oxygen vacancies was 0.8 eV off."}, "notes": ["Charges from +1 to −1 were calculated, in a supercell of 54 atoms whose images lie 9.9 Å apart. There, at one mean-value k-point, away from Γ, VASP relaxed five defect structures with PBEsol, and then, with r²SCAN, the best at each charge that the defect held. A relaxation stops, often at its first step in the second functional, once it is predicted to gain under 4 meV more in the first or 8 meV in the second, and that gain is counted. One that runs out of steps may have up to 50 meV left. The size correction (after Kumagai and Oba) uses a static permittivity of 4.5 to 5.2 by axis.", "The remaining notes are on the crystal's structure and ground state.", "The gap in r²SCAN is typically 20 to 30% too narrow, by our tests."], "caution": "Some of these results are doubtful; see the notes after them.", "structure": {"cell": {"a": 4.972, "c": 27.379}, "sites": [["Rb", "3a", 0, 0, 0], ["Zn", "6c", 0, 0, 0.1926], ["B", "3b", 0, 0, 0.5], ["O", "9e", 0.7236, 0, 0.5], ["Cl", "6c", 0, 0, 0.275]], "relaxed_in": "r²SCAN", "starting_structure": "a calculated one from the Open Quantum Materials Database"}, "values": {"host_band_gap_eV": 5.61, "stable_charges": [1, 0, -1], "transition_levels": [{"charges": "+1/0", "above_valence_band_eV": 3.99, "below_conduction_band_eV": 1.61}, {"charges": "0/-1", "above_valence_band_eV": 4.6, "below_conduction_band_eV": 1.0}], "formation_energy_with_fermi_level_at_valence_band_top_eV": {"+1": -2.27, "0": 1.72, "-1": 6.32}, "formation_energy_with_fermi_level_in_mid_gap_eV": 0.53, "growth_for_these_energies": {"favours_the_defect": "most", "chemical_potentials_from_elements_at_0_K_eV": {"Cl": -2.38}, "in_equilibrium_with": ["elemental Zn", "solid ZnO from the Materials Project", "solid Zn₄B₆O₁₃ from the Materials Project", "solid RbCl from the Materials Project"]}, "opposite_growth": {"chemical_potentials_from_elements_at_0_K_eV": {"Cl": -1.2}, "in_equilibrium_with": ["Cl₂ gas at 1000 K and 1 bar"], "adds_to_formation_energy_eV": 1.18}, "unpaired_electrons": {"+1": 0, "0": 1, "-1": 0}, "capture_of_a_carrier": {"charge_before": 0, "captures": "hole", "zero_phonon_line_eV": 3.99, "relaxation_energy_eV": 2.07, "mean_phonon_energy_meV": 43, "huang_rhys_factor": null, "classical_barrier_to_nonradiative_capture_eV": 0.45, "emission_peak_if_radiative_eV": 1.93, "emission_width_at_300_K_eV": 0.85}}, "ground_state": {"method": "r²SCAN", "program": "our DFT code", "energy_above_hull_meV_per_atom": 0, "magnetic_order": "none"}, "notes_on_the_results": {"notes": ["Aligned by the mean electrostatic potential, HSE06's valence-band top lies 0.90 eV below r²SCAN's, and its conduction-band bottom 0.34 eV above r²SCAN's, whose gap is 4.37 eV with the supercell's settings. Unless it is said below, a deep level stays put while those edges move, so its depth changes by that edge's shift.", "At a charge of +1, its nearest Zn (at first 2.26 Å away) moves about 0.65 Å outwards. At a charge of 0, with one unpaired electron and 60% of the atoms' spin on one Zn, its nearest Zn (at first 2.26 Å away) moves about 0.3 Å inwards. At a charge of −1, its nearest Zn (at first 2.26 Å away) moves about 0.75 Å inwards.", "At a charge of 0 the defect can capture a hole from the valence-band top, which frees 3.99 eV. The atoms then move, by 10.0 amu^½ Å in mass-weighted distance, and give 2.07 eV to phonons, so the emission peaks at 1.93 eV. Of that relaxation, 0.43 eV is the correction for the cell's size, mostly for the ions' polarisation beyond it. The motion and its forces are only those within the cell. By the forces that set off that motion, the phonons' mean energy is 43 meV, and so the Huang–Rhys factor is 48. That makes the band 0.70 eV wide at half its height in the cold, and 0.85 eV at 300 K. The two states' parabolas cross 0.45 eV up, which is the classical barrier to capture without light. Any error in HSE06's gap passes into these energies. Stiff modes rule the phonons' mean energy, and far softer ones the atoms' motion, so that Huang–Rhys factor can't be trusted. The hole is taken from its band's edge, though by this method it first traps itself in this crystal, by 0.42 eV, which would lower the zero-phonon line by as much. In our tests in GaN, this method's emission peaks were 0.15 to 0.9 eV too low.", "Cl₂ and O₂ are taken as no richer than at 1000 K and 1 bar, and all else is at 0 K. With the Fermi level less than 2.27 eV above the valence-band top its energy is below zero, so it would form until it had pushed the Fermi level back.", "HSE06 often makes so wide a gap too narrow, by a few tenths of an eV or, in the widest, by over 2 eV, so levels may lie further from one edge or both than is given, and one just inside the true gap may be missed. The edges' error also passes into the formation energies of charged states, and of those with a shallow or localised carrier."]}, "run_times": {"this_property": ["Our DFT code, r²SCAN single point (9 atoms, 49 k-points): 8 s on 4 vCPUs (AMD EPYC).", "Our DFT code, HSE06 single point with band energies (9 atoms, 32 k-points, bands at 1 k-point): 23 s on 16 vCPUs (AMD EPYC).", "Our DFT code, r²SCAN single point with band energies (9 atoms, 108 k-points, bands at 4 k-points): 10 s on 4 vCPUs (AMD EPYC).", "Our DFT code, r²SCAN DFPT Γ-point phonons, permittivity and Born charges with their ground state (9 atoms, 49 k-points, further k-points of its own for the field's response): 23 s on 16 vCPUs (AMD EPYC).", "pydefect, finite-size charge corrections, 6 runs: 2 to 4 s each on 4 vCPUs (Intel Xeon), summing to 16 s.", "Its runs, timed or not, include those on the perfect crystal, and any on an element, but not those behind its hull of competing phases."]}}